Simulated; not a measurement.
{"formula": "RuPS", "space_group": "P2_1/c", "property": "point defect", "of": {"defect": "P vacancy"}, "method": {"name": "r²SCAN supercell at one k-point, searched from several starting structures in PBEsol, corrected for its size, and set against HSE06's band edges", "program": "VASP 6.6.1, with our DFT code for the band edges and the permittivity, and pydefect 0.10.1 for the correction"}, "notes": ["Charges from +3 to −3 were calculated, in a supercell of 72 atoms whose images lie 11.0 Å apart. There, at one mean-value k-point, away from Γ, VASP relaxed 19 defect structures with PBEsol, and then, with r²SCAN, the best at each charge that the defect held. A relaxation stops, often at its first step in the second functional, once it is predicted to gain under 4 meV more in the first or 8 meV in the second, and that gain is counted. One that runs out of steps may have up to 50 meV left. The size correction (after Kumagai and Oba) uses a static permittivity of 22 to 25 by axis.", "This method has missed carriers that trap themselves on low-spin Co in its oxides, so it may miss one on Ru here, and a level near a band edge may in truth be deeper."], "caution": "Some of these results are doubtful; see the notes after them.", "values": {"host_band_gap_eV": 1.24, "stable_charges": [0, -1], "further_charges_may_be_stable": true, "transition_levels": [{"charges": "0/-1", "above_valence_band_eV": null, "below_conduction_band_eV": null}], "formation_energy_with_fermi_level_at_valence_band_top_eV": {"0": null, "-1": 3.18, "-2": 4.57, "-3": 6.26}, "formation_energy_with_fermi_level_in_mid_gap_eV": 2.56, "growth_for_these_energies": {"favours_the_defect": "most", "chemical_potentials_from_elements_at_0_K_eV": {"P": -0.81}, "in_equilibrium_with": ["the phases into which the crystal would decompose, in its place", "solid RuP₂ from the Materials Project", "solid RuP from the Materials Project"]}, "opposite_growth": {"chemical_potentials_from_elements_at_0_K_eV": {"P": -0.35}, "in_equilibrium_with": ["the phases into which the crystal would decompose, in its place", "solid RuP₂ from the Materials Project", "solid RuP₃ from the Materials Project"], "adds_to_formation_energy_eV": 0.45}, "unpaired_electrons": {"0": 1, "-1": 0}}, "structure": {"cell": {"a": 5.747, "b": 5.772, "c": 5.812, "beta": 110.7}, "sites": [["Ru", "4e", 0.226, 0.0023, 0.2073], ["P", "4e", 0.3489, 0.1216, 0.6278], ["S", "4e", 0.1646, 0.6211, 0.309]], "relaxed_in": "r²SCAN", "starting_structure": "a calculated one from the Materials Project"}, "ground_state": {"method": "r²SCAN", "program": "our DFT code", "energy_above_hull_meV_per_atom": 92, "magnetic_order": "none"}, "notes_on_the_results": {"notes": ["Aligned by the mean electrostatic potential, HSE06's valence-band top lies 0.44 eV below r²SCAN's, and its conduction-band bottom 0.10 eV above r²SCAN's, whose gap is 0.69 eV with the supercell's settings. Unless it is said below, a deep level stays put while those edges move, so its depth changes by that edge's shift.", "At a charge of 0 the hole has a wide orbital made of the band's own states, so that hole's energy is counted from the valence-band top, and moves with it from r²SCAN to HSE06. It isn't clear whether one of its orbitals shifts with a band edge from r²SCAN to HSE06, which leaves its acceptor level (between 0.33 and 0.78 eV above the valence-band top) unsettled.", "At a charge of 0, with one unpaired electron and 44% of the atoms' spin on two Ru, its nearest S (at first 2.23 Å away) moves about 0.15 Å inwards, and its 3 nearest Ru (at first 2.39 Å away) move about 0.05 Å outwards. At a charge of −1, its nearest S (at first 2.23 Å away) moves about 0.15 Å inwards, and its 3 nearest Ru (at first 2.39 Å away) move about 0.05 Å outwards.", "These energies put the crystal 12 meV per atom above its competing phases of other formulas, which is within the functional's error, so it is taken as level with them, which narrows the chemical potentials' range or fixes them.", "At a charge of 0 the defect can capture an electron from the conduction-band bottom, which frees 0.90 eV. Its luminescence isn't settled, since its level (0/−1) turns on whether one of its orbitals moves with a band edge, which is in doubt, so these numbers are only for information. The atoms then move, by 0.7 amu^½ Å in mass-weighted distance, and give 0.08 eV to phonons, so the emission peaks at 0.83 eV. Of that relaxation, 0.03 eV is the correction for the cell's size, mostly for the ions' polarisation beyond it. The motion and its forces are only those within the cell. They relax too little within the cell for the phonons' energy to be told from noise, but by a classical estimate the band is 0.15 eV wide at half its height at 300 K. As it came, that energy is 38 meV, for a Huang–Rhys factor of 2.0, which is only for information. The two states' parabolas cross 2.2 eV up, which is the classical barrier to capture without light. Any error in HSE06's gap passes into these energies.", "These further numbers aren't settled. A state at a charge of +1 isn't counted, since a carrier is too loosely held for this method to be trusted on its energy. If it is counted, then by r²SCAN's own states, at +1, 0, −1, −2 and −3, (+1/0) lies 0.07 eV above the valence-band top. A carrier in a wide orbital is counted from its band edge there, and moves with it from r²SCAN to HSE06. The energy of so spread a hole depends on the cell. At its one k-point, the perfect crystal's highest filled level lies 0.25 eV below the valence-band top.", "These numbers aren't settled, and are only for information. With the Fermi level at the valence-band top, the formation energy came out at 2.84 eV at a charge of 0. Counted from the valence-band top, the runs put the level (0/−1) at 0.33 eV.", "At a charge of −2 and −3, where it isn't stable, the last carriers may be the band's own, which only so small a cell holds near the defect.", "The remaining notes are on the crystal's structure and ground state.", "The crystal lies 92 meV per atom above another structure of this formula, one from our own calculations in space group P2_1/c too but with its atoms arranged differently.", "At its size, the gap in r²SCAN is typically 20 to 40% too narrow, by our tests, and can be under half the real one."], "on_the_method": {"known_error": "This sort of defect wasn't checked systematically, but donors' levels deeper than 0.1 eV were 0.4 eV from measured ones on average, and anion vacancies' 0.6 eV; formation energies were 0.5 eV off for Schottky and Frenkel pairs, nearly all in halides, and a like calculation of neutral oxygen vacancies was 0.8 eV off."}}, "run_times": {"this_property": ["Our DFT code, r²SCAN single point (12 atoms, 48 k-points): 8 s on 4 vCPUs (AMD EPYC).", "Our DFT code, HSE06 single point with band energies (12 atoms, 90 k-points, bands at 5 k-points): 2.1 min on 16 vCPUs (AMD EPYC).", "Our DFT code, r²SCAN single point with band energies (12 atoms, 96 k-points, bands at 4 k-points): 9 s on 4 vCPUs (AMD EPYC).", "Our DFT code, r²SCAN DFPT Γ-point phonons, permittivity and Born charges with their ground state (12 atoms, 150 k-points, further k-points of its own for the field's response): 54 s on 16 vCPUs (AMD EPYC).", "pydefect, finite-size charge corrections, 23 runs: 2 to 3 s each on 4 vCPUs, summing to 63 s.", "Its runs, timed or not, include those on the perfect crystal, and any on an element, but not those behind its hull of competing phases."]}}